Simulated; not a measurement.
{"formula": "MgPd6As", "space_group": "P4/mmm", "property": "orbital make-up of the electronic states", "method": {"name": "r²SCAN, with Löwdin's projections of the states", "program": "our DFT code", "known_error": "In our tests on 61 crystals, our DFT code and VASP agreed within 0.05 eV on a centre and 1 point on a share nine times in ten, but another choice of orbitals often changes a share by 10 to 60% of itself, and typically moves a centre by 0.1 eV, or by 0.3 for an early metal's d and 0.7 for a metal's p."}, "notes": ["Our DFT code projects the states on free atoms' orbitals, made orthogonal by Löwdin's method, and our own script averages over energy, so counts and shares are approximate.", "A shell's centre is the mean energy of the middle 80% of its filled states, over all its element's atoms, and its marks are the means around their 10% and 90% points. Its count includes its share of the bonds, so a formally empty shell has one too.", "Energies are from the Fermi level, and states are counted down to −12 eV, or −17 for As 4s and As 4p. A shell may have gaps between its marks, so its centre is a mean and needn't be a level. Weight in a distant band can pull a mark far out, and the centre too.", "Densities of states are of both spins, and are converged to about 5%, except beside narrow peaks and in dips. Those at the Fermi level are averaged over about 0.1 eV, so beside a steep edge they take in its tail.", "The rest of the states lies in shells that aren't named, such as most elements' outer s, or in no orbital, as between the atoms. Most metals' empty p shells aren't projected on, so their neighbours' counts and shares take in part of that weight."], "structure": {"cell": {"a": 3.909, "c": 7.904}, "sites": [["Mg", "1a", 0, 0, 0], ["Pd", "1c", 0.5, 0.5, 0], ["Pd", "1d", 0.5, 0.5, 0.5], ["Pd", "4i", 0, 0.5, 0.2538], ["As", "1b", 0, 0, 0.5]], "relaxed_in": "r²SCAN", "starting_structure": "a calculated one from the Alexandria database"}, "values": {"filled_shells": {"Pd 4d": {"electrons_per_atom": 9.3, "centre_eV": -2.67, "lower_mark_eV": -4.6, "upper_mark_eV": -0.9}, "As 4s": {"electrons_per_atom": 1.8, "centre_eV": -11.11, "lower_mark_eV": -12.7, "upper_mark_eV": -1.6}, "As 4p": {"electrons_per_atom": 3.2, "centre_eV": -4.93, "lower_mark_eV": -6.4, "upper_mark_eV": -1.4}}, "states_at_the_fermi_level_per_eV_per_atom": 0.66, "mean_states_per_eV_per_atom_in_ranges_from_the_fermi_level": {"−1.5 to 0 eV": 1.21, "−0.3 to 0 eV": 0.87, "0 to 0.3 eV": 0.41, "0 to 1.5 eV": 0.39}, "shares_at_the_fermi_level_percent": {"Pd 4d": 82, "As 4p": 5, "the rest": 12}, "states_at_the_fermi_level_per_eV_per_atom_of_its_element": {"Pd 4d": 0.72, "As 4s": 0.007, "As 4p": 0.26}}, "ground_state": {"method": "r²SCAN", "program": "our DFT code", "energy_above_hull_meV_per_atom": 111, "magnetic_order": "none"}, "notes_on_the_results": {"notes": ["Within 1.5 eV of the Fermi level the density of states, per eV and atom and averaged over about 0.1 eV, is highest (2.38) at the lower end of that range. Within 1.5 eV of the Fermi level it is lowest (0.25) at +0.30 eV."]}, "run_times": {"this_property": ["Our DFT code, r²SCAN single point with density of states (8 atoms, 405 k-points, 2,601-point k-mesh for the density of states): 14 s on 16 vCPUs (AMD EPYC)."]}}